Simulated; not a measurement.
{"material": "amorphous W₄₈Zr₃₈Al₁₄", "nominal_atomic_percent": {"Al": 14.0, "W": 48.0, "Zr": 38.0}, "how_its_cells_were_made": "The learned potential PET-MAD-S 1.6 cooled 6 melts of about 100 atoms (starting temperature 3000 to 3400 K) at 33 to 110 K/ps, with its pressure corrected to DFT's, to 45% of their starting temperature, and then to 300 K in a few ps. VASP, in r²SCAN at one k-point, without spin, then relaxed each glass's atoms and volume at 0 K. So fast a quench leaves more disorder than a real glass has, and the composition may really crystallise or unmix.", "cell": "Number 1 of 6. One cell's values scatter about the glass's.", "atoms_in_the_cell": {"Al": 14, "W": 48, "Zr": 38}, "structure": {"method": "A learned potential's quench, relaxed in r²SCAN by VASP.", "cubic_cell_side_angstrom": 12.341, "positions_angstrom": {"Al": [[5.27, 10.22, 6.15], [1.7, 1.22, 8.88], [7.93, 11.84, 11.92], [11.19, 1.0, 7.86], [7.95, 10.41, 6.68], [5.06, 2.44, 11.83], [11.77, 4.34, 11.02], [5.19, 9.52, 9.04], [9.7, 4.28, 4.33], [7.06, 6.44, 0.12], [9.24, 7.83, 10.33], [2.89, 4.49, 8.39], [0.71, 10.03, 11.84], [6.22, 5.8, 3.93]], "W": [[10.3, 5.21, 6.77], [8.6, 6.72, 5.48], [4.6, 10.53, 3.5], [7.07, 3.02, 3.97], [11.64, 8.9, 9.38], [4.67, 1.24, 9.53], [1.98, 4.04, 5.72], [10.99, 6.21, 9.13], [2.71, 10.24, 5.3], [1.57, 6.03, 10.3], [6.44, 2.19, 6.92], [1.03, 9.53, 7.28], [7.26, 1.36, 10.14], [9.19, 1.7, 3.61], [9.35, 5.44, 11.51], [3.75, 10.27, 0.66], [1.55, 11.01, 2.05], [7.79, 9.13, 12.06], [0.32, 11.35, 9.43], [11.37, 7.78, 6.44], [1.31, 4.03, 3.04], [4.01, 6.79, 9.41], [4.53, 8.04, 4.76], [11.43, 2.33, 2.47], [9.21, 8.17, 7.64], [9.04, 2.46, 6.24], [3.21, 3.19, 1.36], [10.68, 10.6, 7.46], [11.74, 12.25, 3.42], [2.61, 8.85, 2.9], [7.3, 4.48, 6.13], [0.66, 2.64, 0.52], [4.2, 0.18, 5.2], [10.32, 9.9, 11.86], [5.66, 4.05, 1.68], [12.06, 1.7, 10.46], [3.5, 8.42, 7.28], [5.21, 11.53, 10.94], [11.59, 9.58, 1.74], [8.51, 0.43, 7.83], [5.24, 8.66, 11.55], [7.33, 3.88, 11.38], [12.25, 5.21, 4.98], [5.96, 12.16, 7.85], [10.64, 6.91, 3.97], [1.52, 5.18, 0.41], [10.12, 12.28, 5.49], [6.58, 7.17, 9.97]], "Zr": [[8.23, 5.54, 8.63], [9.82, 2.49, 12.26], [4.45, 5.41, 11.86], [5.36, 7.86, 1.89], [1.94, 1.21, 3.42], [1.19, 6.6, 7.75], [6.36, 7.67, 7.19], [3.56, 2.12, 7.03], [6.48, 10.7, 1.61], [11.85, 0.04, 0.43], [9.51, 2.99, 9.21], [0.53, 7.05, 2.44], [2.41, 9.1, 9.91], [4.35, 3.02, 4.22], [10.06, 12.23, 10.18], [3.23, 11.4, 8.09], [2.59, 7.75, 0.23], [7.2, 1.63, 1.34], [5.63, 4.1, 9.08], [7.84, 10.27, 9.51], [4.42, 0.63, 1.92], [9.69, 9.63, 4.63], [7.04, 0.09, 4.73], [2.48, 0.15, 11.52], [9.22, 7.91, 1.72], [0.02, 9.78, 4.54], [3.45, 5.8, 2.85], [11.79, 2.47, 5.28], [4.38, 5.52, 6.3], [1.78, 7.32, 5.17], [0.17, 3.66, 8.16], [2.35, 3.22, 10.74], [7.09, 8.92, 4.19], [9.38, 11.43, 2.1], [8.31, 4.65, 1.93], [0.97, 12.34, 6.25], [11.15, 4.96, 1.57], [11.72, 7.25, 11.8]]}}, "density": {"method": "The volume that VASP's r²SCAN gave after the learned potential's quench.", "known_error": "Against 31 measured amorphous metals it was 3% high on average, and its root-mean-square error in a change was 9%.", "g_per_cm3": 11.2}, "resistivity": {"method": "Calculated by the Kubo–Greenwood formula, in r²SCAN without spin, by our plane-wave PAW DFT code, at 500 eV on a shifted 3×3×3 mesh. The formula's delta function is broadened to a half-width of 0.1 eV at 1/e of its height. The conductivity is averaged over the axes. The structure is VASP's relaxed one, with no thermal motion, so the temperature enters only by the Fermi function. Spin–orbit coupling, localisation beyond the cell, and a real sample's impurities, voids and surfaces are left out.", "known_error": "It narrowly missed our bar on 93 measured amorphous metals with under 40% of Mn, Fe and Co. It was about 10% low on average, and the root-mean-square error of the logarithm was 26% (32% among films), against 53% for one constant. By a split made afterwards, the 71 that are based on transition metals give 21% against 28%, with 83% of clearly different pairs in the right order, where our bar is 85%. All ten that measure over 300 µΩ cm came out at 0.4 to 0.7 of that. Only one of the 93 held nitrogen, and none was a boride or phosphide of an early transition metal.", "cautions": ["Some of these results are doubtful; see the notes after them."], "at_300_k_microohm_cm": 160.0, "at_other_broadenings_microohm_cm": {"0.05 eV": 165.0, "0.2 eV": 153.0, "0.4 eV": 146.0}, "notes_on_the_results": {"cautions": ["In this cell, the program found no broadening at which the conductivity is level at 300 K.", "Among the checked alloys that were calculated at 100 to 200 µΩ cm, one constant did as well as this method (22%), so a small difference from another such alloy may not be real."]}}, "density_of_states": {"method": "Our sums over the same levels, in r²SCAN without spin, by our plane-wave PAW DFT code, each broadened by exp(−x²/s²) with s = 0.15 eV, and counting both spins.", "known_error": "It wasn't checked against measurements. A measured Sommerfeld coefficient is larger than the bare one, by the electrons' coupling to vibrations and spins.", "at_the_fermi_level_per_ev_and_atom": 0.8}, "run_times": ["r²SCAN ground state and Kubo–Greenwood sums in our DFT code (100 atoms): 338 s on 16 vCPUs (AMD EPYC)."]}